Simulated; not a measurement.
{"title": "A matched pair for the selective deposition of SiO₂: Si(OH)(OtBu)₃, with aniline as the inhibitor, on Mo(110) and on SiO₂", "precursor": "Si(OH)(OtBu)₃ [tris(tert-butoxy)(hydroxy)silane]", "inhibitor": "aniline", "co-reactant": "H₂O [water]", "series": ["Selective deposition: Si(OH)(OtBu)₃ [tris(tert-butoxy)(hydroxy)silane], after aniline, on two surfaces. The first is each member in turn, and the second is amorphous SiO₂ with 4.1 OH per nm²", "Selective deposition: each precursor, after aniline, on two surfaces. The first is bare Mo(110), and the second is amorphous SiO₂ with 4.1 OH per nm²"], "method": "Plane-wave PAW DFT, on periodic slabs. Learned potentials quenched any glass and proposed the poses and paths, and r²SCAN+rVV10 refined the lowest, so it gives the structures, bond lengths and charges. The other functionals' energies are single points on those structures, with hybrids only where the slab has a gap. A lower pose or path may exist, and only a few sorts of first reaction were searched. On a layer those were up to three sorts at what is left of the surface, and one attack on the inhibitor.", "known_errors": "Such calculations failed our test of whether they predict a measured selectivity. A kinetic rule, which we fixed beforehand, turned their energies into a call of growth on one surface, on the other, or with no selectivity. It was right for 22 of 50 published cases (44%), where always saying “no selectivity” is right for 25. Of the 25 selective cases it got 6 and had 3 backwards, and it called 9 of the other 25 selective. Where all the functionals agreed it was right for 19 of 38. On 24 further cases it got 11, as does that same guess. This tests the slabs, the energies and that rule together, and says nothing of any one energy's accuracy. The simpler comparisons of rates that are given here weren't tested themselves, and neither they nor the methods' agreement should be read as a forecast of whether or where a film grows. Each surface is one small, ideal patch, which is taken to stay as it is. A rate is that of the most reactive site that was found, however scarce, so a face with few such sites can seem as reactive as one with many. Steps, grain boundaries, dirt, later reactions, the precursor's decomposition in the gas and the growth of nuclei are left out, so a ratio of first steps' rates isn't a film's selectivity. This method's transition states missed our check against measurements: r²SCAN+rVV10 put 18 of 19, mostly of small molecules on silicon and metals, lower against the gas than experiments do, and was off by 0.38 eV on average (76% of their mean size, or 3.7 decades in a rate at 250 °C), and rev-vdW-DF2 by 0.30 eV (59%). A second check judged r²SCAN+rVV10's mean errors by pass marks that we fixed beforehand. Its measurements are mostly of small molecules, and its desorptions mostly of weakly bound ones, near 200 K. The 55 free-energy barriers to desorption from metals were 22% off, mostly too high, which passes, but is no better than guessing one value for all (rev-vdW-DF2 was 30% off, mostly too low, and misses). Without Au and Ag r²SCAN+rVV10's error is 32%, which would miss. The 31 on bare oxides and graphite were 18% off, which passes (rev-vdW-DF2 was 29% off, and misses). The 20 prefactors of desorption were 1.5 decades off, mostly too high, which only just passes, but is no better than guessing one value for all. The 16 free-energy barriers to a first reaction on metals were 26% off, mostly too low, which misses (rev-vdW-DF2 was 26% off, mostly too low, and misses). The 14 free-energy barriers to a layer's decomposition on metals were 51% off, mostly too high, which misses, and is no better than guessing one value for all (rev-vdW-DF2 was 50% off, and misses). The worst was four times too high, in a perfect layer that left its fragments no free site, and 3 more layers gave no value. The 10 chances that a precursor reacts at a collision were 4.2 decades off, too high in 8, which misses, and is no better than guessing one value for all (rev-vdW-DF2 was 4.0 decades off, too high in 8, and misses). About half of those references are our estimates from the dose that saturates a face, whereas the calculation is for its best site. The 12 chances that H₂ or CH₄ reacts at a collision with a metal were 1.6 decades off, too high in 12, which passes (rev-vdW-DF2 was 1.0 decades off, too high in 10, and passes). The 43 full layers' densities were 27% off, which misses. On metals the outcome was right for 42 of 43 molecules that react on heating, and 18 of 27 that leave whole, which misses. Another 5 of its slowest cases hadn't ended. No rate was checked for a precursor of Mo, Ru or Hf, on a native oxide, or for any precursor on a layer. The SiO₂ slab isn't in its lowest form. The values here count from the slab as it was prepared, unless they say otherwise.", "definitions": "Energies are electronic ones, in eV, with no zero-point term. A binding energy, a top and a reaction energy count from the surface and the molecule apart, and are negative where they lie lower. A reaction's top is its highest saddle, or what stands in for one, and its products may lie higher still. Its barrier is that top above the whole molecule's bound state, as it's given. No barrier was searched between that state and the gas or a path's start, so the desorption barrier is taken as the binding's size. A reaction's values are those of the site where its path was followed, and its product may lie lower at another. A table of the fastest reaction's rates takes each method's own fastest at each temperature. But on a layer each reaction's way in from the gas was followed too, and gives the top where it's the harder step. A layer's loss counts from the intact layer, with any co-reactant apart. It's that of one of the better-held molecules, so a weaker one may go sooner, and the last ones later. A method that has no value for it is given r²SCAN+rVV10's in the fates. Those and the uptakes are a freshly dosed layer's, before any co-reactant. A star marks what is bound to the surface, and ·H a molecule or ligand that has taken up a hydrogen.", "rates": {"about": "Rates are by transition-state theory, from each named method's energies on r²SCAN+rVV10's structures, with a value for each temperature. The spread is the range of the methods' logarithms. rev-vdW-DF2 and optB88-vdW are close kin, so their agreement shows little. Gases are ideal, with their translation, rigid rotation, symmetry number and spin. Calculated vibrations are r²SCAN+rVV10's harmonic ones, of the whole molecule and of the surface's light atoms that it engages. A small imaginary one counts as real, and any under 50 cm⁻¹ is raised to that. Estimated vibrations come from a rule of ours, which turns a gas's rigid motions into soft vibrations and is fitted to calculated ones, so their prefactors are only typical ones. On 919 calculated states, most of them outside that fit, it misses the free energy's thermal part by 12% on average (about 13-fold in a rate at 280 °C), and by far more with bulky ligands, so it's shifted to match a like calculated state where there is one. For a bulky precursor that is bonded or reacting on an insulator's layer, that shift instead comes from fits of ours to how tightly its structure is held, made on about 4,000 calculated states. With each face left out in turn, they miss those states' thermal part by 5% on average (about threefold in a rate at 250 °C). They're less sure in the most crowded states, and at a top that is no saddle. On a conductor's layer the same fits are used, and are less sure, since they were made on insulators. They're corrected there by half of their mean miss on the clean face, for that precursor or else for others. Every site is taken to cover 0.2 nm², to match the calculated one, to ignore its neighbours and to trap each molecule that strikes it while it's empty. Desorption follows from that by detailed balance. “At once” marks a constant over kT/h, about 10¹³ s⁻¹, where this theory fails and no spread is given. A reaction's rate is how fast an unreacted site is converted for good, if that were its only reaction. A product can fall back until its by-product leaves, or until a further step uses it up, which is assumed to take a second. Only the time that a site spends unreacted is counted, so a rate can exceed that step's. A layer's group that leaves as a molecule counts as lost only once it's in the gas. An H atom that splits off an arriving molecule on a metal is assumed not to return. The rate includes the wait for a molecule, so it can't exceed the collisions, and methods that all reach that limit may still differ on the barrier. Tunnelling, other conformers and a weakly bound molecule's free gliding are left out, so the spread isn't the whole error. These are single steps on an ideal face, and not rates of growth.", "celsius": [150, 250, 350], "pressures_Pa": {"precursor": 10, "inhibitor": 100, "co-reactant": 100}}, "surfaces": {"Mo(110)": {"is": "bare Mo(110)", "work_function_eV": {"r²SCAN+rVV10": 4.74}}, "SiO₂": {"is": "amorphous SiO₂ with 4.1 OH per nm²", "note": "This is one patch of 1.5 nm² of one glass, whose sites differ from each other and from other patches'. It has strained small rings, and hollows about 5 Å deep.", "slab's_band_edges_from_the_vacuum_eV": {"r²SCAN+rVV10": {"highest_filled": -8.15, "lowest_empty": -1.93}, "HSE06-D3(BJ)": {"highest_filled": -9.09, "lowest_empty": -1.75}}}}, "precursor_on_the_clean_surfaces": {"Mo(110)": {"cell": "1.12 nm², 64 atoms before the gas, 3×3 k-points and 540 eV", "doubts": ["Some of these results are doubtful; see the notes after them."], "whole_molecule": {"held_by": "2 bonds between its Si and the face's Mo and 4 bonds between its O and the face's Mo", "shortest_distances_Å": {"its Si to the face's Mo": 2.65, "its O to the face's Mo": 2.17}, "its_most_stretched_bond": "Si–O, by 23%", "bader_charge_of_the_bound_molecule_e": -1.06, "binding_energy_eV": {"r²SCAN+rVV10": -1.94, "rev-vdW-DF2": -1.59, "optB88-vdW": -1.7, "spread": "0.35 eV (18%)"}, "vibrations": "calculated", "desorption": {"log10_prefactor_per_second_at_250_C": 20.5, "log10_rate_constant_per_second": {"r²SCAN+rVV10": [-3.1, 1.4, 4.5], "rev-vdW-DF2": [1.0, 4.8, 7.3], "optB88-vdW": [-0.2, 3.8, 6.4], "spread": [4.1, 3.4, 2.8]}}}, "fastest_reaction_by_r²SCAN+rVV10_at_250_C": {"equation": "Si(OH)(OtBu)₃ → Si(OH)(OtBu)₂* + OtBu*", "doubts": ["Some of these results are doubtful; see the notes after them."], "sort": "scission of its Si–OtBu bond", "lengths_at_its_top_Å": {"Si–O, parting": 2.05}, "bader_charge_of_the_gas's_atoms_at_its_end_e": -1.3, "barrier_eV": {"r²SCAN+rVV10": 0.26, "rev-vdW-DF2": 0.19, "optB88-vdW": 0.18, "spread": "0.08 eV (31%)"}, "top_eV": {"r²SCAN+rVV10": -1.68, "rev-vdW-DF2": -1.4, "optB88-vdW": -1.51, "spread": "0.28 eV (17%)"}, "reaction_energy_eV": {"r²SCAN+rVV10": -3.23, "rev-vdW-DF2": -2.84, "optB88-vdW": -2.96, "spread": "0.39 eV (12%)"}, "vibrations": "calculated and estimated", "log10_prefactor_per_second_at_250_C": 12.6, "notes_on_the_results": {"doubts": ["On its path the molecule comes near its periodic image, so the values include that contact.", "Its reaction energy is that of a lower form of the product, to which no way was calculated."]}}, "log10_rate_of_the_fastest_reaction_per_site_per_second": {"r²SCAN+rVV10": [4.2, 4.2, 4.1], "rev-vdW-DF2": [4.2, 4.2, 4.1], "optB88-vdW": [4.2, 4.2, 4.1], "spread": [0.0, 0.0, 0.0]}, "other_reactions": [{"equation": "Si(OH)(OtBu)₃ → Si(OtBu)₃* + OH*", "doubts": ["Some of these results are doubtful; see the notes after them."], "r²SCAN+rVV10": {"reaction_energy_eV": -2.72}, "notes_on_the_results": {"doubts": ["On its path the molecule comes near its periodic image, so the values include that contact.", "Its reaction energy is that of a lower form of the product, to which no way was calculated."]}}, {"equation": "Si(OH)(OtBu)₃ → C₁₂H₂₇O₄Si* + H*, by O–H scission", "doubts": ["Some of these results are doubtful; see the notes after them."], "r²SCAN+rVV10": {"reaction_energy_eV": -3.62}, "notes_on_the_results": {"doubts": ["On its path the molecule comes near its periodic image, so the values include that contact.", "Its reaction energy is that of a lower form of the product, to which no way was calculated."]}}], "notes_on_the_results": {"doubts": ["The bound molecule comes within 2.5 Å of its periodic image, so its energy includes that contact.", "The bound molecule has a bond far longer than in the gas (Si–O, by 23%), so it's only loosely called whole."]}}, "SiO₂": {"cell": "1.45 nm², 101 atoms before the gas, 1×1 k-points and 540 eV", "whole_molecule": {"held_by": "2 hydrogen bonds between its O and the face's H", "shortest_distances_Å": {"its O to the face's H": 1.61}, "bader_charge_of_the_bound_molecule_e": 0.08, "binding_energy_eV": {"r²SCAN+rVV10": -1.54, "rev-vdW-DF2": -1.44, "optB88-vdW": -1.87, "HSE06-D3(BJ)": -1.63, "ωB97M-V": -1.57, "spread": "0.43 eV (28%)"}, "vibrations": "calculated", "desorption": {"log10_prefactor_per_second_at_250_C": 19.8, "log10_rate_constant_per_second": {"r²SCAN+rVV10": [2.5, 5.8, 8.0], "rev-vdW-DF2": [3.6, 6.7, 8.8], "optB88-vdW": [-1.4, 2.7, 5.4], "HSE06-D3(BJ)": [1.4, 4.9, 7.3], "ωB97M-V": [2.2, 5.6, 7.8], "spread": [5.0, 4.0, 3.4]}}}, "fastest_reaction_by_r²SCAN+rVV10_at_250_C": {"equation": "Si(OH)(OtBu)₃ → C₁₂H₂₇O₄Si* + H*, by O–H scission, opening one of the face's Si–O bonds", "doubts": ["Some of these results are doubtful; see the notes after them."], "sort": "scission of its O–H bond", "lengths_at_its_top_Å": {"O–H, parting": 1.16, "O–Si, parting": 1.85, "H–O, forming": 1.24, "O–Si, forming": 1.78}, "bader_charge_of_the_gas's_atoms_at_its_end_e": -0.14, "barrier_eV": {"r²SCAN+rVV10": 1.27, "rev-vdW-DF2": 1.26, "optB88-vdW": 1.32, "HSE06-D3(BJ)": 1.3, "ωB97M-V": 1.3, "spread": "0.06 eV (5%)"}, "top_eV": {"r²SCAN+rVV10": -0.26, "rev-vdW-DF2": -0.18, "optB88-vdW": -0.54, "HSE06-D3(BJ)": -0.33, "ωB97M-V": -0.26, "spread": "0.36 eV (138%)"}, "reaction_energy_eV": {"r²SCAN+rVV10": -1.61, "rev-vdW-DF2": -1.4, "optB88-vdW": -1.84, "HSE06-D3(BJ)": -1.61, "ωB97M-V": -1.69, "spread": "0.44 eV (27%)"}, "vibrations": "calculated", "log10_prefactor_per_second_at_250_C": 12.6, "notes_on_the_results": {"doubts": ["By r²SCAN+rVV10 at 250 °C its product mostly falls back, so its rate rests on the assumed further step, and would be higher if that is quicker.", "Its reaction energy is that of a lower form of the product, to which no way was calculated."]}}, "log10_rate_of_the_fastest_reaction_per_site_per_second": {"r²SCAN+rVV10": [-1.6, -2.0, -2.8], "rev-vdW-DF2": [-1.9, -3.7, -3.6], "optB88-vdW": [-2.2, -1.2, -0.5], "HSE06-D3(BJ)": [-2.0, -2.0, -2.6], "ωB97M-V": [-1.9, -1.3, -2.9], "spread": [0.6, 2.5, 3.1]}, "other_reactions": [{"equation": "O–H* + Si(OH)(OtBu)₃ → O–Si(OH)(OtBu)₂* + tBuOH", "r²SCAN+rVV10": {"reaction_energy_with_the_by_product_in_the_gas_eV": -1.13}}, {"equation": "OH* + Si(OH)(OtBu)₃ → C₁₂H₂₇O₄Si* + H₂O", "r²SCAN+rVV10": {"reaction_energy_with_the_by_product_in_the_gas_eV": -0.79, "the_same_with_the_product_settled_to_a_lower_form_which_the_rates_do_not_use_eV": -0.9}}, {"equation": "O–H* + Si(OH)(OtBu)₃ → O–Si(OtBu)₃* + H₂O", "r²SCAN+rVV10": {"top_eV": 0.05, "reaction_energy_with_the_by_product_in_the_gas_eV": -1.06}}]}}, "inhibitor_on_the_clean_surfaces": {"Mo(110)": {"cell": "1.12 nm², 64 atoms before the gas, 3×3 k-points and 510 eV", "whole_molecule": {"held_by": "10 bonds between its C and the face's Mo and 1 bond between its N and the face's Mo", "shortest_distances_Å": {"its C to the face's Mo": 2.2, "its N to the face's Mo": 2.3}, "its_most_stretched_bond": "C–C, by 5%", "bader_charge_of_the_bound_molecule_e": -0.97, "binding_energy_eV": {"r²SCAN+rVV10": -3.47, "rev-vdW-DF2": -3.16, "optB88-vdW": -2.94, "spread": "0.53 eV (15%)"}, "vibrations": "calculated", "desorption": {"log10_prefactor_per_second_at_250_C": 19.2, "log10_rate_constant_per_second": {"r²SCAN+rVV10": [-22.3, -14.3, -9.0], "rev-vdW-DF2": [-18.6, -11.3, -6.4], "optB88-vdW": [-16.0, -9.2, -4.7], "spread": [6.3, 5.1, 4.3]}}}, "fastest_reaction_by_r²SCAN+rVV10_at_250_C": {"equation": "aniline → NHPh* + H*, by N–H scission", "doubts": ["Some of these results are doubtful; see the notes after them."], "sort": "scission of its N–H bond", "lengths_at_its_top_Å": {"N–H, parting": 1.4}, "bader_charge_of_the_gas's_atoms_at_its_end_e": -1.69, "barrier_eV": {"r²SCAN+rVV10": 0.92, "rev-vdW-DF2": 0.9, "optB88-vdW": 0.92, "spread": "0.02 eV (2%)"}, "reaction_energy_eV": {"r²SCAN+rVV10": -3.72, "rev-vdW-DF2": -3.34, "optB88-vdW": -3.16, "spread": "0.56 eV (15%)"}, "vibrations": "calculated", "log10_prefactor_per_second_at_250_C": 13.4, "notes_on_the_results": {"doubts": ["By r²SCAN+rVV10 at 250 °C its H could return within a second, so its rate holds only if that H is carried off.", "Its reaction energy is that of a lower form of the product, to which no way was calculated."]}}, "log10_rate_of_the_fastest_reaction_per_site_per_second": {"r²SCAN+rVV10": [4.4, 5.3, 5.3], "rev-vdW-DF2": [4.6, 5.3, 5.3], "optB88-vdW": [4.4, 5.3, 5.3], "spread": [0.2, 0.0, 0.0]}, "other_reactions": [{"equation": "aniline → C₆H₆N* + H*, by C–H scission", "r²SCAN+rVV10": {"reaction_energy_eV": -3.48}}]}, "SiO₂": {"cell": "1.45 nm², 101 atoms before the gas, 1×1 k-points and 540 eV", "whole_molecule": {"held_by": "1 hydrogen bond between its N and the face's H", "shortest_distances_Å": {"its N to the face's H": 1.73}, "bader_charge_of_the_bound_molecule_e": 0.11, "binding_energy_eV": {"r²SCAN+rVV10": -1.13, "rev-vdW-DF2": -1.03, "optB88-vdW": -1.3, "HSE06-D3(BJ)": -1.16, "ωB97M-V": -1.17, "spread": "0.27 eV (24%)"}, "vibrations": "calculated", "desorption": {"log10_prefactor_per_second_at_250_C": 17.4, "log10_rate_constant_per_second": {"r²SCAN+rVV10": [5.1, 7.5, 9.0], "rev-vdW-DF2": [6.3, 8.5, 9.9], "optB88-vdW": [3.1, 5.8, 7.7], "HSE06-D3(BJ)": [4.7, 7.2, 8.8], "ωB97M-V": [4.7, 7.1, 8.7], "spread": [3.2, 2.7, 2.2]}}}, "fastest_reaction_by_r²SCAN+rVV10_at_250_C": {"equation": "OH* + aniline → NHPh* + H₂O", "doubts": ["Some of these results are doubtful; see the notes after them."], "sort": "condensation of its N–H with the face's O–H group", "lengths_at_its_top_Å": {"N–H, parting": 1.34, "O–H, parting": 1.34, "Si–N, forming": 1.85, "H–O, forming": 1.18}, "barrier_eV": {"r²SCAN+rVV10": 1.66, "rev-vdW-DF2": 1.54, "optB88-vdW": 1.68, "HSE06-D3(BJ)": 1.67, "ωB97M-V": 1.8, "spread": "0.26 eV (16%)"}, "desorption_barrier_of_the_by_product_eV": {"r²SCAN+rVV10": 0.5, "rev-vdW-DF2": 0.38, "optB88-vdW": 0.46, "HSE06-D3(BJ)": 0.39, "ωB97M-V": 0.47, "spread": "0.12 eV (24%)"}, "vibrations": "calculated", "log10_prefactor_per_second_at_250_C": 11.8, "notes_on_the_results": {"doubts": ["An approximate top stands in for its transition state, so its rate is rough.", "Its top is a saddle that a separate search of ours found, and wasn't converged again here."]}}, "log10_rate_of_the_fastest_reaction_per_site_per_second": {"r²SCAN+rVV10": [-6.4, -4.9, -4.1], "rev-vdW-DF2": [-5.8, -4.7, -4.0], "optB88-vdW": [-6.5, -3.6, -3.0], "HSE06-D3(BJ)": [-6.5, -4.7, -4.0], "ωB97M-V": [-8.1, -5.9, -5.0], "spread": [2.3, 2.3, 2.0]}, "other_reactions": [{"equation": "aniline → NHPh* + H*, by N–H scission, opening one of the face's Si–O bonds", "r²SCAN+rVV10": {"reaction_energy_eV": -0.46}, "notes_on_the_results": {"doubts": ["At 250 °C its product mostly falls back."]}}]}}, "inhibitor_layers": {"Mo(110)": {"form": "a layer of C₆H₆N from aniline, held by N–Mo and C–Mo bonds (aniline → C₆H₆N* + ½ H₂)", "molecules_in_the_cell": 4, "molecules_per_nm2": 2.6, "height_Å": 2.8, "bonds_to_the_face": {"N–Mo": {"for_each_molecule": 2.2, "mean_Å": 2.29}, "C–Mo": {"for_each_molecule": 9.5, "mean_Å": 2.43}}, "share_of_the_face_hidden_from_above": 0.93, "widest_opening_from_above_Å": 1.1, "widest_opening_with_one_missing_Å": 4.7, "energy_of_adding_the_first_eV": {"r²SCAN+rVV10": -3.3, "rev-vdW-DF2": -3.06, "optB88-vdW": -2.84, "spread": "0.46 eV (14%)"}, "loss_by_H₂O": {"equation": "C₆H₆N* + H₂O → aniline + OH*", "doubts": ["Some of these results are doubtful; see the notes after them."], "top_eV": {"r²SCAN+rVV10": 0.91, "rev-vdW-DF2": 1.06, "optB88-vdW": 1.07, "spread": "0.16 eV (18%)"}, "note": "In r²SCAN+rVV10 its top is crossed far faster than this, and the rate is set by the escape of what leaves.", "reaction_energy_with_the_by_product_adsorbed_eV": {"r²SCAN+rVV10": 0.42, "rev-vdW-DF2": 0.57, "optB88-vdW": 0.59, "spread": "0.17 eV (40%)"}, "reaction_energy_with_the_by_product_in_the_gas_eV": {"r²SCAN+rVV10": 2.07, "rev-vdW-DF2": 1.86, "optB88-vdW": 1.59, "spread": "0.48 eV (23%)"}, "the_same_with_the_product_settled_to_a_lower_form_which_the_rates_do_not_use_eV": {"r²SCAN+rVV10": 1.45, "rev-vdW-DF2": 1.27, "optB88-vdW": 1.01, "spread": "0.44 eV (30%)"}, "vibrations": "calculated", "notes_on_the_results": {"doubts": ["The layer is crowded, in that its weakest molecule gains 0.5 eV less than a lone one in r²SCAN+rVV10. Any one molecule's loss can relieve that, so a fast loss may only thin the layer."]}}}, "SiO₂": {"form": "a layer of C₆H₆N from aniline, held by N–Si bonds, in place of some of the face's OH (aniline + OH* → C₆H₆N* + H₂O)", "molecules_in_the_cell": 5, "molecules_per_nm2": 3.4, "height_Å": 3.9, "bonds_to_the_face": {"N–Si": {"mean_Å": 1.7}}, "hydrogen_bonds": {"the face's O–H to its N": {"for_each_molecule": 0.2, "mean_Å": 1.78}, "its N–H to the face's O": {"for_each_molecule": 0.2, "mean_Å": 2.17}}, "share_of_the_face_hidden_from_above": 0.81, "widest_opening_from_above_Å": 3.2, "widest_opening_with_one_missing_Å": 4.3, "energy_of_adding_the_first_eV": {"r²SCAN+rVV10": 0.11, "rev-vdW-DF2": 0.12, "optB88-vdW": -0.07, "HSE06-D3(BJ)": -0.05, "ωB97M-V": 0.0, "spread": "0.19 eV (173%)"}, "notes_on_the_results": {"doubts": ["By r²SCAN+rVV10 this form wouldn't be taken up in 100 s at 100 Pa and then stay for a second, between 100 and 300 °C, so the layer may not form.", "At 200 °C, with the inhibitor at 100 Pa and what it gives off at 0.1 Pa, this layer's free energy is about 0.4 eV a cell above that of a layer of 1 molecule, by r²SCAN+rVV10 and a lone molecule's thermal terms. So it would fill only with more of the inhibitor, or less of that gas."]}}}, "precursor_on_a_full_layer": {"Mo(110)": {"cell": "1.54 nm², with 140 atoms in the slab and its layer, 2×2 k-points and a cutoff of 540 eV", "not_searched": ["The clean face's reaction Si(OH)(OtBu)₃ → C₁₂H₂₇O₄Si* + H*, by O–H scission wasn't searched here."], "whole_molecule": {"held_by": "hydrogen bonding of its O to an inhibitor's H", "shortest_distances_Å": {"its O to an inhibitor's H": 2.18}, "height_of_its_Si_above_the_undisturbed_layer's_highest_heavy_atom_Å": 3.9, "bader_charge_of_the_bound_molecule_e": -0.02, "binding_energy_eV": {"r²SCAN+rVV10": -1.01, "rev-vdW-DF2": -0.84, "optB88-vdW": -1.17, "spread": "0.33 eV (33%)"}, "vibrations": "estimated", "desorption": {"log10_prefactor_per_second_at_250_C": 19.7, "log10_rate_constant_per_second": {"r²SCAN+rVV10": [9.0, 11.1, 12.4], "rev-vdW-DF2": [11.0, 12.7, "at once"], "optB88-vdW": [7.0, 9.5, 11.1], "spread": [4.0, 3.2, null]}}}, "fastest_reaction_by_r²SCAN+rVV10_at_250_C": {"equation": "[C₆H₆N]* + Si(OH)(OtBu)₃ → OH* + [C₆H₆N]Si(OtBu)₃*, where the inhibitor's group is in square brackets", "sort": "an attack at the N that anchors the inhibitor, with a ligand going to the face's Mo", "lengths_at_its_top_Å": {"Si–O, parting": 2.2, "Si–N, forming": 1.92}, "barrier_eV": {"r²SCAN+rVV10": 2.56, "rev-vdW-DF2": 2.56, "optB88-vdW": 2.55, "spread": "0.01 eV (0%)"}, "top_eV": {"r²SCAN+rVV10": 1.56, "rev-vdW-DF2": 1.71, "optB88-vdW": 1.37, "spread": "0.34 eV (22%)"}, "reaction_energy_eV": {"r²SCAN+rVV10": 0.19, "rev-vdW-DF2": 0.27, "optB88-vdW": -0.33, "spread": "0.60 eV (316%)"}, "vibrations": "estimated", "log10_prefactor_per_second_at_250_C": 10.4}, "log10_rate_of_the_fastest_reaction_per_site_per_second": {"r²SCAN+rVV10": [-24.0, -20.4, -18.1], "rev-vdW-DF2": [-25.8, -21.9, -19.3], "optB88-vdW": [-21.8, -18.6, -16.5], "spread": [4.0, 3.3, 2.8]}, "other_reactions": [{"equation": "Si(OH)(OtBu)₃ → Si(OtBu)₃* + OH*, where the product has changes beyond this equation (1 Si–H bond formed with the surface's H)", "doubts": ["Some of these results are doubtful; see the notes after them."], "r²SCAN+rVV10": {"reaction_energy_eV": 0.51}, "notes_on_the_results": {"doubts": ["Its saddle wasn't followed down to the reactants and the products.", "Its product is a neutral SiC₁₂H₂₈O₃ with no bond to the face or the layer, which could desorb. That wasn't calculated, so its rate isn't that of anything's staying, and leaves out any escape before that product falls back.", "The search moved inhibitors by up to 1.7 Å across the face, and the energies include that. No barrier to those moves was calculated, so the layer may block more than this shows.", "Other bonds changed too, or an inhibitor was pushed up, and the energies include that."]}}]}, "SiO₂": "It wasn't calculated, since this layer isn't shown to stay at any of these temperatures, by any of the methods."}, "precursor_on_a_layer_with_one_molecule_missing": {"Mo(110)": {"cell": "1.54 nm², with 127 atoms in the slab and its layer, 2×2 k-points and a cutoff of 540 eV", "not_searched": ["The clean face's reaction Si(OH)(OtBu)₃ → C₁₂H₂₇O₄Si* + H*, by O–H scission wasn't searched here."], "whole_molecule": {"held_by": "hydrogen bonding of its O to an inhibitor's H", "shortest_distances_Å": {"its O to an inhibitor's H": 2.2}, "height_of_its_Si_above_the_undisturbed_layer's_highest_heavy_atom_Å": 1.8, "bader_charge_of_the_bound_molecule_e": -0.15, "binding_energy_eV": {"r²SCAN+rVV10": -1.45, "rev-vdW-DF2": -1.23, "optB88-vdW": -1.58, "spread": "0.35 eV (24%)"}, "vibrations": "estimated", "desorption": {"log10_prefactor_per_second_at_250_C": 19.7, "log10_rate_constant_per_second": {"r²SCAN+rVV10": [3.7, 6.7, 8.8], "rev-vdW-DF2": [6.3, 8.9, 10.6], "optB88-vdW": [2.2, 5.5, 7.8], "spread": [4.1, 3.4, 2.8]}}}, "fastest_reaction_by_r²SCAN+rVV10_at_250_C": {"equation": "[C₆H₆N]* + Si(OH)(OtBu)₃ → OH* + [C₆H₆N]Si(OtBu)₃*, where the inhibitor's group is in square brackets", "sort": "an attack at the N that anchors the inhibitor, with a ligand going to the face's Mo", "lengths_at_its_top_Å": {"Si–O, parting": 2.1, "Si–N, forming": 1.88}, "barrier_eV": {"r²SCAN+rVV10": 1.48, "rev-vdW-DF2": 1.46, "optB88-vdW": 1.45, "spread": "0.03 eV (2%)"}, "top_eV": {"r²SCAN+rVV10": 0.02, "rev-vdW-DF2": 0.22, "optB88-vdW": -0.13, "spread": "0.35 eV"}, "reaction_energy_eV": {"r²SCAN+rVV10": -1.18, "rev-vdW-DF2": -0.99, "optB88-vdW": -1.35, "spread": "0.36 eV (31%)"}, "vibrations": "estimated", "log10_prefactor_per_second_at_250_C": 11.5}, "log10_rate_of_the_fastest_reaction_per_site_per_second": {"r²SCAN+rVV10": [-5.1, -4.9, -6.5], "rev-vdW-DF2": [-6.8, -6.8, -8.1], "optB88-vdW": [-4.7, -3.3, -5.1], "spread": [2.1, 3.5, 3.0]}, "other_reactions": [{"equation": "Si(OH)(OtBu)₃ → Si(OH)(OtBu)₂* + OtBu*", "r²SCAN+rVV10": {"reaction_energy_eV": -0.05}, "notes_on_the_results": {"doubts": ["At 250 °C its product mostly falls back."]}}]}, "SiO₂": "It wasn't calculated, since this layer isn't shown to stay at any of these temperatures, by any of the methods."}, "comparison": {"about": "These are calculated steps on ideal slabs, and no forecast of whether or where a film grows, even where the methods agree. A rule that we built on such steps called 22 of 50 published cases of selective deposition rightly (44%), where always saying “no selectivity” gets 25. What follows comes from the same states as the rates above. The precursor's uptake is how often an empty site gains it for at least a second. Where the bound molecule stays that long, every collision is assumed to count, less any that a calculated saddle before that state turns back. Otherwise it's the collisions times the chance of its likeliest reaction that leaves its central atom there. It has a range where a product can fall back or carry that atom off, or where the whole molecule, if it ignored its neighbours, would fill most sites but leaves within a second, as the further step that uses that state up takes a second or no time. Where r²SCAN+rVV10 has a by-product leave within that second, its calculated exit is the further step, and gives no range. By our own criterion the inhibitor stays where a lone molecule takes the layer's form within 100 s at 100 Pa, and then can't return to the gas within a second. A form that loses an H to a metal, or an acidic one to a bare metallic nitride's N or a metal's adsorbed O (whose hop to the metal is assumed), stays instead unless it's over 0.2 eV uphill in free energy, with that H adsorbed or gone as H₂ at 0.1 Pa, and always where we lack the H's energy. The layer is then taken to be complete, unless heat removes one of its molecules, or takes one over the top of a scission on a metal (other than a β hydrogen's), within a second, which may only thin it, and the precursor then has no rate. Nor has it where a form that wouldn't last crosses such a top, or loses one of two fragments other than H, sooner than it returns to the gas. Otherwise, where no form stays the surface is taken to be clean, though a few molecules may still break there, and where only another form does, whose layer wasn't calculated, the precursor has no rate. A layer is full by our own cut-off on what a further molecule gains, and a missing molecule's site is as it was before the inhibitor came. Further bonds, cross-links and reactions of a molecule's leftover ligands are left out, and only a few sorts of loss were searched. A form that has given off a by-product is assumed not to return, though on a hydroxylated oxide it might, by taking a neighbouring OH's proton.", "the_inhibitor's_fate": {"Mo(110)": {"note": "These leave out its decomposition, which has no calculated rate.", "r²SCAN+rVV10": ["stays unless it decomposes", "stays unless it decomposes", "stays unless it decomposes"], "rev-vdW-DF2": ["stays unless it decomposes", "stays unless it decomposes", "stays unless it decomposes"], "optB88-vdW": ["stays unless it decomposes", "stays unless it decomposes", "stays unless it decomposes"]}, "SiO₂": {"r²SCAN+rVV10": ["reacts too slowly to stay", "reacts too slowly to stay", "reacts too slowly to stay"], "rev-vdW-DF2": ["reacts too slowly to stay", "reacts too slowly to stay", "reacts too slowly to stay"], "optB88-vdW": ["reacts too slowly to stay", "reacts too slowly to stay", "reacts too slowly to stay"], "HSE06-D3(BJ)": ["reacts too slowly to stay", "reacts too slowly to stay", "reacts too slowly to stay"], "ωB97M-V": ["reacts too slowly to stay", "reacts too slowly to stay", "reacts too slowly to stay"]}}, "log10_of_the_precursor's_uptake_on_Mo(110)_over_that_on_SiO₂": {"without the inhibitor": {"r²SCAN+rVV10": ["0.0 to 4.1", "4.7 to 6.1", "5.1 to 6.9"], "rev-vdW-DF2": ["0.0 to 5.4", "5.5 to 7.8", "5.8 to 7.7"], "optB88-vdW": [0.0, "0.0 to 3.9", "2.9 to 4.6"], "spread": [5.4, 5.5, 3.1]}}, "at_250_C": {"the inhibitor": "By r²SCAN+rVV10, on Mo(110) the inhibitor stays unless it decomposes, and on SiO₂ it reacts too slowly to stay. On Mo(110) no rate is given for the layer's loss by heat. On SiO₂ the inhibitor would react in about 10^4.9 s, so a longer dose or a slightly lower barrier would leave some of it. On SiO₂ the inhibitor's own barrier is rough, as its top is no saddle.", "without the inhibitor": "By r²SCAN+rVV10, on Mo(110) the precursor is taken up by reacting (Si(OH)(OtBu)₃ → Si(OH)(OtBu)₂* + OtBu*), at about 10^4 s⁻¹. On SiO₂ the precursor is taken up by reacting (Si(OH)(OtBu)₃ → C₁₂H₂₇O₄Si* + H*, by O–H scission, opening one of the face's Si–O bonds), at about 10^-2 s⁻¹, or at about 10^-1 s⁻¹ if that product, which can fall back, is used up at once. Its calculated uptake is at least tenfold faster on Mo(110) by r²SCAN+rVV10 and rev-vdW-DF2, but left undecided between the two by optB88-vdW. It's over 1 s⁻¹ on both by optB88-vdW."}}, "run_times": {"about": "Measured hours of all the calculations that this pair draws on, most of which other records share. A card is a GPU.", "programs": ["dft", "dft", "PET-MAD-S 1.6.0", "simple-dftd3 1.7"], "r²SCAN+rVV10": {"core_hours": 1989.56}, "rev-vdW-DF2": {"core_hours": 203.45}, "optB88-vdW": {"core_hours": 187.14}, "HSE06-D3(BJ)": {"core_hours": 34.4, "card_hours": 0.09}, "ωB97M-V": {"core_hours": 108.18, "card_hours": 0.17}, "searches, and other runs": {"core_hours": 657.65, "card_hours": 0.34}}}